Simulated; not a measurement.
{"formula": "PuWO6", "space_group": "R-3", "property": "magnetic ground state among collinear orders", "method": {"name": "r²SCAN", "program": "dft", "known_error": "On compounds of Ce, Yb and the actinides in our tests, it told rightly whether a magnet has a net moment or is an antiferromagnet in 29 of 41, and gave moments to 30 of 43 that have no magnetic order."}, "notes": ["The moments are spins alone, and a site's is that within a sphere whose radius is about 0.4 of its atom's shortest bond.", "The values with spin–orbit coupling rest on a further run, with no atom moved and the spins started along c. All the others leave it out. A small change in an actinide's spin doesn't show that the coupling matters little.", "A partly filled 5f shell has several states in r²SCAN, and a calculation can end in one that is up to 0.1 eV per atom above the lowest, with another gap and another ranking of the magnetic orders.", "The moments on plutonium are the spins alone, without the orbital moment, which opposes the spin and is usually as large or larger. The real moments on plutonium, and their order, may be quite different, or they may vanish.", "r²SCAN puts the filled 5f levels of plutonium too high and the empty ones too low, so the real gap may be much wider than r²SCAN's, as it was by 1.5 to 2 eV in our tests of three dioxides."], "caution": "Some of these results are doubtful; see the notes after them.", "values": {"magnetic_order": "antiferromagnetic", "kind_of_order_is_decided_in_this_method": true, "net_moment_μB_per_formula_unit": 0.0, "site_moments_μB": {"Pu": [1.98, -1.98], "O": [0.11, -0.11, 0.05, -0.05]}, "with_spin_orbit": {"sizes_of_spin_moments_μB": {"Pu": 1.8}}, "without_it_on_the_same_k_points": {"sizes_of_spin_moments_μB": {"Pu": 1.98}}, "list_of_orders_from_another_structure_or_filling": [{"order": "the ground state's order (spins opposed in none of the Pu–Pu pairs at 5.33 Å, none at 5.40 Å and all at 5.51 Å)", "energy_meV_per_magnetic_atom": -3.7}, {"order": "parallel spins", "energy_meV_per_magnetic_atom": 0}, {"order": "spins opposed in none of the Pu–Pu pairs at 5.33 Å, all at 5.40 Å and all at 5.51 Å", "energy_meV_per_magnetic_atom": 3.6}, {"order": "spins opposed in all of the Pu–Pu pairs at 5.33 Å, none at 5.40 Å and none at 5.51 Å", "energy_meV_per_magnetic_atom": 7.4}]}, "structure": {"cell": {"a": 5.39, "c": 13.83}, "sites": [["Pu", "3a", 0, 0, 0], ["W", "3b", 0, 0, 0.5], ["O", "18f", 0.0119, 0.4259, 0.2463]], "relaxed_in": "r²SCAN", "starting_structure": "a calculated one from the Alexandria database"}, "ground_state": {"method": "r²SCAN", "program": "dft", "energy_above_hull_meV_per_atom": 168}, "notes_on_the_results": {"notes": ["By their coarse meshes of k-points, the list's energies can be several meV off.", "The runs in the list of orders had another structure, spin state or filling of the orbitals than the ground state, so their energies don't measure the coupling of its spins.", "Spins are parallel out to 5.39 Å, and opposed in all of the Pu–Pu pairs at 5.56 Å and in all at 7.75 Å. The spins form alternating (001) layers, 4.6 Å apart.", "This is the lowest state found from 12 collinear starts. The list's distances and energies, per Pu, are from rougher runs with fewer k-points, on one structure close to the final one. With the two compared states relaxed and with the full k-points, this state lies 3.6 meV per Pu below parallel spins. The list leaves out further states, from +9.1 up.", "Parallel spins gain 142 meV per Pu on leaving the crystal's symmetry, under which the electrons share a degenerate level's orbitals equally. That comes from filling some of those orbitals rather than others, together with the distortion, and mostly from the filling if the atoms hardly move. The comparison of the orders allows for it.", "Spin–orbit coupling, which the search of orders leaves out, splits an f shell's levels by itself, so the real crystal may gain nothing by distorting.", "A distortion to a lower symmetry strains the crystal by up to 1.7% and shifts atoms by up to 0.10 Å, which is averaged out in the structure that is given. Before that averaging, Pu has 6 O (2 at 1.94, 2 at 2.11 and 2 at 2.12 Å)."]}}